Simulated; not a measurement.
{"formula": "LaOF", "space_group": "P4/nmm", "property": "vacancy", "of": {"defect": "O vacancy", "charge": 0}, "method": {"name": "r²SCAN supercell, relaxed in a fixed cell", "program": "dft", "known_error": "In 25 pure metals the vacancy's energy was 0.3 eV from the measured one on average and up to 1.1 eV off, and O's in twelve oxides 0.8 eV and up to 1.9; no alloy or metallic compound was checked, and of magnetic compounds only two oxides, whose O vacancies were 0.3 and 0.9 eV too high."}, "notes": ["It is in a supercell of 60 atoms that repeats every 10.8 Å.", "In the compound the chemical potential of O is at most its element's, and wherever it is lower, the vacancy costs less by as much.", "Only the neutral defect was calculated, though in a crystal with a gap a charged one may cost less.", "The remaining notes are on the crystal's structure and ground state.", "The gap in r²SCAN is typically 20 to 30% too narrow, by our tests."], "values": {"formation_energy_with_its_atom_put_in_its_element_eV": 7.13, "the_same_with_no_atom_moved_eV": 7.21, "element_as": "O₂ molecules", "change_of_net_moment_muB": 0.0}, "structure": {"origin_choice": 2, "cell": {"a": 4.076, "c": 5.827}, "sites": [["La", "2c", 0.25, 0.25, 0.2156], ["O", "2a", 0.75, 0.25, 0], ["F", "2b", 0.75, 0.25, 0.5]], "relaxed_in": "r²SCAN", "starting_structure": "a calculated one from the Materials Project"}, "ground_state": {"method": "r²SCAN", "program": "dft", "energy_above_hull_meV_per_atom": 0, "magnetic_order": "none"}, "notes_on_the_results": {"notes": ["Relaxing moves the nearest atoms: 4 La by 0.04 Å outwards.", "The crystal's gap in r²SCAN is 5.05 eV, and the vacancy leaves 2.0 electrons in it, about 4.0 eV above the valence band.", "A learned potential (PET-OMat) gave DFT its first guess, and found no other low minimum by pushing the atoms around this vacancy."]}, "run_times": {"this_property": ["The learned potential PET-OMat, relaxations of a supercell with a vacancy (59 atoms, 1 defect position): 30 s on 16 vCPUs (AMD EPYC).", "r²SCAN relaxation in a fixed cell, 2 runs (2×2×2 k-mesh): 15 s (60 atoms, 4 steps) and 19 s (59 atoms, 5 steps) on 16 vCPUs (AMD EPYC).", "r²SCAN single point, 3 runs (59 atoms): from 17 s (2×2×2 k-mesh, spin-polarised) to 22 s (3×3×3 k-mesh) on 16 vCPUs (AMD EPYC), summing to 60 s.", "r²SCAN single point, 3 runs: from 5 s (6 atoms, 80 k-points) to 28 s (59 atoms, 2×2×2 k-mesh) on 4 vCPUs (AMD EPYC), summing to 39 s.", "Together these used 36 vCPU-minutes.", "Its runs, timed or not, include those on the perfect crystal, but not any shared ones behind its element's energy."]}}